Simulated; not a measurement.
{"formula": "CuInGa", "space_group": "F-43m", "property": "orbital make-up of the electronic states", "method": {"name": "r²SCAN, with Löwdin's projections of the states", "program": "our DFT code", "known_error": "In our tests on 61 crystals, our DFT code and VASP agreed within 0.05 eV on a centre and 1 point on a share nine times in ten, but another choice of orbitals often changes a share by 10 to 60% of itself, and typically moves a centre by 0.1 eV, or by 0.3 for an early metal's d and 0.7 for a metal's p."}, "notes": ["Our DFT code projects the states on free atoms' orbitals, made orthogonal by Löwdin's method, and our own script averages over energy, so counts and shares are approximate.", "A shell's centre is the mean energy of the middle 80% of its filled states, over all its element's atoms, and its marks are the means around their 10% and 90% points. Its count includes its share of the bonds, so a formally empty shell has one too.", "Energies are from the Fermi level, and states are counted down to −12 eV, or −17 for In 5s, In 5p, Ga 4s and Ga 4p. A shell may have gaps between its marks, so its centre is a mean and needn't be a level. Weight in a distant band can pull a mark far out, and the centre too.", "Densities of states are of both spins, and are converged to about 5%, except beside narrow peaks and in dips. Those at the Fermi level are averaged over about 0.1 eV, so beside a steep edge they take in its tail.", "The rest of the states lies in shells that aren't named, such as most elements' outer s, or in no orbital, as between the atoms. Most metals' empty p shells aren't projected on, so their neighbours' counts and shares take in part of that weight.", "These states are calculated without spin–orbit coupling, which would split In 5p."], "structure": {"cell": {"a": 6.044}, "sites": [["Cu", "4a", 0, 0, 0], ["In", "4c", 0.25, 0.25, 0.25], ["Ga", "4d", 0.75, 0.75, 0.75]], "relaxed_in": "r²SCAN", "starting_structure": "a calculated one from the Alexandria database"}, "values": {"filled_shells": {"Cu 3d": {"electrons_per_atom": 9.7, "centre_eV": -3.73, "lower_mark_eV": -4.5, "upper_mark_eV": -3.0}, "In 5s": {"electrons_per_atom": 1.1, "centre_eV": -5.79, "lower_mark_eV": -9.3, "upper_mark_eV": -1.5}, "In 5p": {"electrons_per_atom": 2.0, "centre_eV": -3.77, "lower_mark_eV": -8.4, "upper_mark_eV": -0.7}, "Ga 4s": {"electrons_per_atom": 1.2, "centre_eV": -6.16, "lower_mark_eV": -9.4, "upper_mark_eV": -1.5}, "Ga 4p": {"electrons_per_atom": 2.2, "centre_eV": -3.41, "lower_mark_eV": -7.7, "upper_mark_eV": -0.6}}, "states_at_the_fermi_level_per_eV_per_atom": 0.31, "mean_states_per_eV_per_atom_in_ranges_from_the_fermi_level": {"−1.5 to 0 eV": 0.34, "−0.3 to 0 eV": 0.32, "0 to 0.3 eV": 0.31, "0 to 1.5 eV": 0.3}, "shares_at_the_fermi_level_percent": {"Ga 4p": 36, "In 5p": 29, "Ga 4s": 9, "In 5s": 9, "Cu 3d": 9, "the rest": 8}, "states_at_the_fermi_level_per_eV_per_atom_of_its_element": {"Cu 3d": 0.084, "In 5s": 0.086, "In 5p": 0.27, "Ga 4s": 0.086, "Ga 4p": 0.33}}, "ground_state": {"method": "r²SCAN", "program": "our DFT code", "energy_above_hull_meV_per_atom": 37, "magnetic_order": "none"}, "notes_on_the_results": {"notes": ["Within 1.5 eV of the Fermi level the density of states, per eV and atom and averaged over about 0.1 eV, is highest (0.40) at the lower end of that range. Within 1.5 eV of the Fermi level it is lowest (0.28) at +1.40 eV."]}, "run_times": {"this_property": ["Our DFT code, r²SCAN single point with density of states (3 atoms, 10×10×10 k-mesh, 19×19×19 k-mesh for the density of states): 20 s on 4 vCPUs (Intel Xeon)."]}}